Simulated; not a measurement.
{"formula": "MgAl2O4", "space_group": "Fd-3m", "property": "point defect", "of": {"defect": "Li on Mg's site"}, "method": {"name": "DD-RSH-CAM supercell at one k-point, with the atoms relaxed from where r²SCAN left them after a search in PBEsol (or, for a state with two separate holes, where PBEsol+U then moved them), and corrected for its size, with r²SCAN's changes of energy in a larger supercell of 182 atoms", "program": "VASP 6.6.1, with our DFT code for the band gap and the permittivities, and pydefect 0.10.1 for the correction", "known_error": "Four deep acceptors' levels were 0.4 to 1.2 eV deeper than measured; those tests had no larger supercell and no relaxation in the hybrid. No level for a second hole on a separate O was checked against measurement."}, "notes": ["Charges from +1 to −1 were calculated, in a supercell of 84 atoms whose images lie 9.9 Å apart. There, at one mean-value k-point, away from Γ, VASP relaxed nine defect structures with PBEsol, and then, with r²SCAN, the best at each charge that the defect held. A relaxation stops, often at its first step in the second functional, once it is predicted to gain under 4 meV more in the first or 8 meV in the second, and that gain is counted. One that runs out of steps may have up to 50 meV left. The size correction (after Kumagai and Oba) uses a static permittivity of 7.9.", "In our tests on nine oxides of Zn, Cd or main-group metals, DD-RSH-CAM's gap was always wider than the measured one, by 0.7 eV on average. So this gap may be too wide, and levels may lie nearer one edge or both than is given.", "The remaining notes are on the crystal's structure and ground state.", "The gap in r²SCAN is typically 20 to 30% too narrow, by our tests."], "structure": {"origin_choice": 2, "cell": {"a": 8.085}, "sites": [["Mg", "8a", 0.125, 0.125, 0.125], ["Al", "16d", 0.5, 0.5, 0.5], ["O", "32e", 0.2636, 0.2636, 0.2636]], "relaxed_in": "r²SCAN", "starting_structure": "a measured one from the Crystallography Open Database"}, "values": {"host_band_gap_eV": 9.3, "stable_charges": [1, 0, -1], "further_charges_may_be_stable": true, "transition_levels": [{"charges": "+1/0", "above_valence_band_eV": 1.96, "below_conduction_band_eV": 7.34}, {"charges": "0/-1", "above_valence_band_eV": 2.65, "below_conduction_band_eV": 6.65}], "capture_of_a_carrier": {"charge_before": 0, "captures": "electron", "zero_phonon_line_eV": 6.65, "relaxation_energy_eV": 1.85, "mean_phonon_energy_meV": 77, "huang_rhys_factor": 24.1, "classical_barrier_to_nonradiative_capture_eV": 3.1, "emission_peak_if_radiative_eV": 4.79, "emission_width_at_300_K_eV": 0.94}}, "ground_state": {"method": "r²SCAN", "program": "our DFT code", "energy_above_hull_meV_per_atom": 0, "magnetic_order": "none"}, "notes_on_the_results": {"notes": ["VASP then relaxed the perfect cell and four of the defect's structures in DD-RSH-CAM, on the same lattice. The perfect cell's atoms moved by up to 0.01 Å, which gained 0.04 eV, and the defect's structures were given the same moves beforehand. The valence-band top is the perfect cell's highest level, moved by r²SCAN's step from its k-point to the true top. The gap of 9.30 eV is DD-RSH-CAM's by our DFT code on r²SCAN's structure, less the 0.02 eV by which relaxing narrowed it at the cell's k-point. DD-RSH-CAM's share of exact exchange falls from 100% at short range to 34% at long range, which is the inverse of the crystal's electronic permittivity, and is half way between at 0.3 Å.", "With r²SCAN, VASP also relaxed the states that are stable or nearly so in a larger supercell, of 182 atoms whose images lie 12.8 Å apart, and corrected them likewise. That changed their energies by 0.00 eV at 0 and 0.00 eV at −1. DD-RSH-CAM wasn't run in that cell, and its energies at those charges are given the same changes.", "At a charge of +1, DD-RSH-CAM was also run on a state with two holes on separate O atoms and parallel spins, which PBEsol and r²SCAN seldom keep. For its structure, VASP relaxed the state at a charge of 0 in PBEsol with a Hubbard U of 7 eV on O's 2p shell. It then started a second hole on the nearby O at which an electron's energy is highest. The atoms' moves as that hole settled were added to the structure that the hybrid has at 0, and the hybrid relaxed them from there. No energy here includes the U. That state takes the same change from the larger supercell as the state at a charge of 0. With its holes 3.3 Å apart, and both 2.0 Å from the defect, it lies 0.67 eV below the search's own state at a charge of +1, and so is the one that counts. The search's state has no spin, and holds both holes in an O–O bond of 1.48 Å, a peroxide. The search may have missed a peroxide on another pair of O atoms that is lower than either state. That would put the second hole's level further above the valence-band top, and could leave the charge between the two levels unstable. The separate holes were calculated on no other pair of O atoms, nor with opposed spins, so a state with two holes may lie lower than any here. Nor was a third hole started on a further O, which might add a level.", "As the Fermi level rises through the gap, the defect's charge goes from +1 to 0, then −1. (+1/0) lies 1.96 eV above the valence-band top and 7.34 eV below the conduction-band bottom. (0/−1) lies 2.65 eV above the valence-band top and 6.65 eV below the conduction-band bottom.", "Counting from the valence-band top, the study from r²SCAN's energies, in HSE06's gap of 7.2 eV, has (0/−1) at 1.87 eV. That puts (0/−1) 5.31 eV below HSE06's conduction-band bottom. That study's energy at a charge of 0 isn't plain r²SCAN's, whose self-interaction tends to spread a carrier. The trapped hole's energy is taken from its orbital, as calculated in the same structure without that carrier.", "At a charge of −1, it has 4 O at 1.97 Å, where Mg had 4 O at 1.95 Å. At a charge of 0, with one unpaired electron and 80% of the atoms' spin on one O, it has 3 O at 1.88 Å, where Mg had 4 O at 1.95 Å, and lies 0.3 Å off the site. At a charge of +1, with two unpaired electrons and 79% of the atoms' spin on two O, it has 2 O at 1.78 Å, where Mg had 4 O at 1.95 Å, and lies 0.4 Å off the site.", "The defect's own relaxation in DD-RSH-CAM gained 0.01 eV at +1, 0.82 eV at 0 and 0.02 eV at −1. With self-interaction taken out, the study in r²SCAN traps a hole 1.87 eV from the valence-band top, at a charge of 0. Methods can differ by half an eV or more on such a carrier, even on one structure.", "At a charge of 0 the defect can capture an electron from the conduction-band bottom, which frees 6.65 eV. The atoms then move, by 1.7 amu^½ Å in mass-weighted distance, and give 1.85 eV to phonons, so the emission peaks at 4.79 eV. Of that relaxation, 0.46 eV is the correction for the cell's size, mostly for the ions' polarisation beyond it. The motion and its forces are only those within the cell. By the forces that set off that motion, the phonons' mean energy is 77 meV, and so the Huang–Rhys factor is 24. That makes the band 0.89 eV wide at half its height in the cold, and 0.94 eV at 300 K. The two states' parabolas cross 3.1 eV up, which is the classical barrier to capture without light. Any error in DD-RSH-CAM's gap passes into these energies. Stiff modes rule the phonons' mean energy, so the Huang–Rhys factor is a lower bound. This hybrid's light wasn't checked against measurement.", "Except in the state with two separate holes, each charge's spin was chosen in PBEsol, at a k-point that splits degenerate levels, so a higher one may be the true one. Only the nearest neighbours are listed, so longer bonds may be left out."]}, "run_times": {"this_property": ["Our DFT code, r²SCAN DFPT permittivity and Born charges with their ground state (14 atoms, 4×4×4 k-mesh, 4×4×4 k-mesh for the density and further k-points of its own for the field's response): 6 s on 4 vCPUs (Intel Xeon 6975P-C).", "Our DFT code, RPA@r²SCAN dielectric matrix at one q-point with its ground state (14 atoms, 4 k-points, 1,186 empty bands, 150 eV screening cutoff): 5 s on 16 vCPUs (AMD EPYC).", "Our DFT code, DD-RSH-CAM single point (14 atoms, 4×4×4 k-mesh): 6 s on 16 vCPUs (AMD EPYC).", "Our DFT code, DD-RSH-CAM's screened stand-in single point with band energies (14 atoms, 4×4×4 k-mesh, bands at 1 k-point): 36 s on 16 vCPUs (Intel Xeon).", "Our DFT code, r²SCAN single point (14 atoms, 4×4×4 k-mesh): 5 s on 4 vCPUs (AMD EPYC).", "Our DFT code, HSE06 single point with band energies (14 atoms, 4×4×4 k-mesh, bands at 1 k-point): 14 s on 16 vCPUs (AMD EPYC).", "Our DFT code, r²SCAN single point with band energies (14 atoms, 5×5×5 k-mesh, bands at 4 k-points): 4 s on 4 vCPUs (AMD EPYC).", "Our DFT code, r²SCAN DFPT Γ-point phonons, permittivity and Born charges with their ground state (14 atoms, 4×4×4 k-mesh, 4×4×4 k-mesh for the density and further k-points of its own for the field's response): 30 s on 4 vCPUs (AMD EPYC).", "pydefect, finite-size charge corrections, 18 runs: 2 to 5 s each on 4 vCPUs (AMD EPYC), summing to 53 s.", "Its runs, timed or not, include those on the perfect crystal, and the semilocal search for the defect's structures."]}}